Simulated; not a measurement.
{"film": "amorphous In–Ga–Zn oxide (In:Ga:Zn = 1:3:2)", "defect": "one added H", "method": "Plane-wave PAW DFT in VASP 6.6.1, with the potentials In_d, Ga_d_GW, Zn, O and H, at 450 eV, in a periodic amorphous cell of about 72 metal atoms, made self-consistent at the one k-point (¼, ¼, ¼). Each run begins with a rough one in PBEsol, which in a charged cell gives a BRMIX warning, as it starts from neutral atoms. Every run is a single point at a structure that r²SCAN relaxed in our DFT code, in a cell that a learned potential had quenched. A defect's structure is a minimum from a search about one site. It needn't be the lowest there, nor its charge the stable one. The cell has one defect for about 100 O, and a uniform background cancels any charge. Its O are matched to the perfect film's by the least movement, which also names any vacant site, and a distance from the defect is from the nearest of that site and its H. r²SCAN and LAK are meta-GGAs, and HSE06 is a screened hybrid. A shift is a core electron's binding energy, as XPS sees it, less its element's mean in the perfect cell. An initial-state shift has no hole, and is that of the depth of r²SCAN's 1s level, for the metals too. A shift with the hole comes from the cost in total energy of taking an electron from one atom's O 1s, In 3d, Ga 2p or Zn 2p shell and out of the cell, while the valence electrons relax, without spin, and the atoms and the other core electrons are held. That cost less the 1s level's depth is set against its mean over eight O, or two atoms of that metal, drawn at random from the perfect cell, and the difference is added to the initial-state shift. A defect's cell is aligned with the perfect one on the levels of the half of the atoms that lie furthest from the defect. The atoms described are any hydroxyl's O, the nearest metal to any H on metal and, where electrons are trapped, the nearby metal or pair of metals whose spheres gain most s electrons in r²SCAN. Beside an H, those must also match the metals that hold the electrons in our DFT code. If that leaves no O or no metal, the most changed one is added, which is that within 4 Å whose 1s level the defect moves most, up or down. In, Ga and Zn count as bonded to O within 2.65, 2.35 and 2.5 Å, and to H within 2.45, 2.2 and 2.25, and H to O within 1.3.", "film's_making": "The film is modelled by 8 cubic, periodic and stoichiometric cells of 168 atoms, with no surface and no hydrogen of their own. A learned potential cooled each from a melt, at 10 K/ps from 1,900 to 700 K, at no pressure. r²SCAN relaxed the cells to zero pressure, though a cube keeps a shear stress of about 1 GPa, and aged them: it put a vacancy (neutral, and +2) or a proton at each O, or a hydride beside each metal atom, relaxed, undid that and relaxed again, and kept any form that was over 0.04 eV lower with no O–O or metal–metal bond. A wider search can still find lower ones. A sputtered or ALD film isn't made so, and its structure may differ.", "known_errors": "An initial-state shift can have the wrong sign beside a defect: in our first 450 or so defects, r²SCAN's hole added 0.4 to 1.0 eV at a hydroxyl, and took 0.3 to 1.0 eV from a metal with trapped electrons, 0.2 ± 0.1 from a hydride's metal and 0.1 ± 0.2 from an O beside a vacancy. Beside a charged defect that was alone, with no free carriers, the shifts would be roughly 0.2 eV higher for each positive charge and lower for each negative one, which can be 100% of them, and that isn't added. The few drawn atoms leave the zero of the shifts with a hole unsure by about 0.04 eV, or 8% of a shift of 0.5 eV. In five defects' cells, a cutoff of 600 eV or four k-points moved r²SCAN's shifts by at most 0.01 eV, or 2% of their mean size. Between gases, such shifts were within about 5% of those of PySCF with all electrons, though each metal had only two or three gases. No larger cell was tried, and no second code has repeated a film.", "lab_check": "Against hydroxyls' measured O 1s shifts in eight crystalline hydroxides and oxyhydroxides, r²SCAN's were 14% (0.16 eV) off on average, mostly too small, which passes our bar of 25%. LAK's and HSE06's were 12% off. In amorphous InGaZnO₄, ZnGa₂O₄ and ZnAl₂O₄, seven separations of O 1s from a metal's line, less the same in that metal's own oxide, were 92% (0.23 eV) off in r²SCAN, which misses that bar, though the sources themselves scatter by 0.1 to 0.3 eV. The shifts of metal–metal bonds in GaSe and InSe had the right sign and were 33% too small, but are too few for a test. No shift at a vacancy or a hydride was checked.", "series": "XPS shifts: added H atoms in amorphous In–Ga–Zn oxide (In:Ga:Zn = 1:3:2)", "cell": {"name": "cell 1, site 87", "atoms_with_no_defect": "In12 Ga36 Zn24 O96", "side_Å": 12.82, "film's_density_g/cm³": 5.48}, "charge": "−1", "hydrogen_is": "a hydroxyl", "atoms_within_4_Å_of_the_defect_or_described_below,_by_their_numbers_in_this_cell,_xyz_in_Å": "H 168: 0.00 0.00 0.00; O 97: -0.48 -0.18 0.84; O 154: 0.92 0.33 -1.37; Zn 60: 0.03 -1.91 1.48; O 143: -1.73 -0.69 -1.86; O 87: 1.70 -2.08 0.22; In 3: -1.20 1.45 1.94; Ga 29: -0.02 -0.54 -2.66; Zn 69: 0.52 2.24 -1.45; In 9: 2.66 -0.46 -0.64; O 76: -0.22 2.84 0.70; Ga 39: -2.46 0.94 -1.40; O 118: -0.81 -3.08 -0.03; O 126: -3.01 1.13 0.34; O 111: -1.27 2.12 -2.08; O 148: 2.50 1.48 1.65; Ga 42: -2.08 -2.39 -1.14; O 167: 1.39 -1.17 2.90; O 149: 0.63 -2.27 -2.63; Ga 44: 1.56 3.06 1.15; Ga 22: 1.72 0.61 3.15; O 99: 2.07 3.03 -0.64; O 92: 0.37 1.83 3.37; Ga 16: 0.85 -3.69 -0.71; Ga 20: -2.59 0.08 3.64", "about_this_form": ["Its H is bonded as at charge +1, and metals nearby trap the two further electrons. Except in Ga-rich films with no In, such forms nearly always lie over their site's form at +1 in HSE06, even with the Fermi level at the conduction edge.", "The film doesn't go back once this defect is undone, so its changes include a lasting rearrangement."], "atoms": [{"line": "O 1s of atom 97", "is": "a hydroxyl's O", "neighbours_(and_how_many_O_each_metal_has)": "Zn at 1.91 Å (5 O), In at 2.10 Å (5 O); H at 0.981 Å", "from_the_defect_Å": 0.98, "in_the_perfect_film": "Ga at 1.87 Å (4 O), Zn at 2.00 Å (5 O), In at 2.12 Å (5 O)", "moved_from_there_Å": 1.7, "initial-state_shift_in_r²SCAN_eV": -0.5, "of_which_the_change_from_the_perfect_film_eV": -0.56, "shift_with_the_hole_eV": {"r²SCAN": 0.09, "LAK": 0.2, "HSE06": 0.04}}, {"line": "Ga 2p of atom 20", "is": "a metal with a share of the trapped electrons", "neighbours": "O at 1.88, 1.91 and 1.91 Å; nearest metal In at 2.60 Å", "from_the_defect_Å": 4.47, "in_the_perfect_film": "O at 1.82, 1.87, 1.87 and 1.89 Å; nearest metal In at 3.00 Å", "moved_from_there_Å": 0.28, "s_electrons_gained_in_r²SCAN": 0.11, "initial-state_shift_in_r²SCAN_eV": -0.14, "of_which_the_change_from_the_perfect_film_eV": -0.36, "shift_with_the_hole_eV": {"r²SCAN": -0.73, "LAK": -0.76, "HSE06": -0.77}}, {"line": "In 3d of atom 3", "is": "a metal with a share of the trapped electrons", "neighbours": "O at 2.10, 2.10, 2.16, 2.43 and 2.59 Å; nearest metal Ga at 2.60 Å", "from_the_defect_Å": 2.71, "in_the_perfect_film": "O at 2.06, 2.10, 2.12, 2.16 and 2.32 Å; nearest metal Zn at 2.96 Å", "moved_from_there_Å": 0.3, "s_electrons_gained_in_r²SCAN": 0.09, "initial-state_shift_in_r²SCAN_eV": -0.37, "of_which_the_change_from_the_perfect_film_eV": -0.77, "shift_with_the_hole_eV": {"r²SCAN": -0.81, "LAK": -0.8, "HSE06": -0.91}}], "other_atoms_within_4_Å": {"columns": "the atom (and its neighbours), its distance from the defect in Å, its initial-state shift in r²SCAN, and the change in that from the perfect film, in eV", "rows": ["O 154 (InGaZn) 1.69 -0.08 0.13", "Zn 60 (5 O) 2.42 -0.35 -0.29", "O 143 (Ga3) 2.63 0.34 -0.01", "O 87 (In2GaZn) 2.69 -0.11 0.10", "Ga 29 (4 O) 2.71 0.27 0.09", "Zn 69 (5 O) 2.72 -0.59 0.05", "In 9 (5 O) 2.77 0.34 0.10", "O 76 (InGaZn2) 2.93 -0.23 -0.50", "Ga 39 (4 O) 2.98 -0.31 -0.10", "O 118 (Ga2Zn) 3.19 -0.40 -0.13", "O 126 (In2GaZn, was In2Ga) 3.23 -0.17 -0.36", "O 111 (InGaZn) 3.23 -0.25 -0.19", "O 148 (InGa2) 3.34 0.44 -0.17", "Ga 42 (4 O) 3.37 0.10 -0.01", "O 167 (Ga2Zn) 3.42 -0.48 -0.16", "O 149 (Ga2Zn, was Ga3Zn) 3.53 0.15 0.04", "Ga 44 (4 O) 3.62 -0.04 -0.16", "Ga 22 (4 O) 3.64 -0.30 -0.21", "O 99 (Ga2Zn) 3.72 -0.51 -0.16", "O 92 (InGaZn) 3.85 -0.68 -0.49", "Ga 16 (5 O, was 6 O) 3.85 -0.34 0.11"]}, "initial-state_shifts_in_r²SCAN_of_the_cell's_95_O_other_than_a_hydroxyl's": {"mean_change_from_the_perfect_film_of_the_12_within_4_Å_eV": -0.16, "greatest_eV": {"here": 0.8, "at_the_same_sites_in_the_perfect_film": 0.79}, "number_over_+0.8_eV": {"here": 0, "at_the_same_sites_in_the_perfect_film": 0}}, "rough_addition_to_the_shifts_beside_the_defect_if_it_were_alone,_with_no_background_or_free_carriers,_as_a_point_charge_in_the_film's_calculated_static_permittivity_eV": -0.24, "mean_seconds_for_one_hole_on_16_vCPUs,_with_the_last_two_starting_from_r²SCAN's_orbitals": {"the start in PBEsol": 289, "r²SCAN": 501, "LAK": 496, "HSE06": 2975}, "run_times": ["r²SCAN ground state, with core levels and field gradients, in VASP, 2 runs (168 to 169 atoms): 681 to 764 s each on 16 vCPUs (AMD EPYC).", "single points with a core hole in r²SCAN, then LAK, then HSE06, in VASP, 3 runs (169 atoms): 3,767 to 4,957 s each on 16 vCPUs (AMD EPYC).", "LAK ground state, with core levels and field gradients, in VASP (169 atoms): 1,283 s on 16 vCPUs (Intel Xeon).", "HSE06 ground state, with core levels and field gradients, in VASP (169 atoms): 4,253 s on 16 vCPUs (AMD EPYC)."]}